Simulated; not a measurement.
{"series": "Light atoms in amorphous Ti₄₂Si₈N₅₀", "what_changes": "the guest", "about": "These values are gathered from the members' own records, and the series may have further members that aren't given here. A pair of members is compared in the methods that have both. The methods disagree on it if two put it in opposite orders, each by more than any stated margin, and it's otherwise too close to tell if one is within that margin. Signs are counted likewise. A percentage is null where the mean size is within the margin. Agreement between methods doesn't show that they're right.", "quantities": [{"quantity": "the solution energy at a cell's lowest site, from the element's gas (or diamond, or α-boron), in eV", "methods_and_checks": ["Plane-wave PAW DFT in VASP 6.6.1, as means over periodic cells of 100 to 120 atoms that learned potentials quenched. The learned potential PET-MAD-S 1.6 mapped the guest's sites and hops. r²SCAN chose among them, and relaxed the lowest site and the highest saddle. PBEsol and RPBE are single points on those structures, scaled to their own volumes of the host, and may themselves prefer others. No value includes vibrations, and the search can miss a lower site or chain. Between the cells of one glass, the activation energy of diffusion has a standard deviation of about 15%. The solution energy's is 0.06 eV for H in alloys and 0.2 eV in nitrides and carbides (of a typical 0.4 eV), 0.2 to 0.3 eV for N, O and F (about 10%), 0.3 to 0.4 eV for B, C and Cl (35 to 50%), and 0.2, 0.45 and 0.7 eV for He, S and Ar (about 20%). Br's is 0.7 eV, as large as its typical value. A smaller difference between two hosts may be chance. This sort of case hasn't been checked against measurements. For H in metallic glasses, the same calculation mostly gave barriers that were too high, by 30 to 80%, and too low a D."], "members": [{"member": "H", "note": "Its record lists doubts.", "r²SCAN": -0.65, "PBEsol": -0.65, "RPBE": -0.4}, {"member": "He", "note": "Its record lists doubts.", "r²SCAN": 0.48, "PBEsol": 0.37, "RPBE": 0.58}, {"member": "B", "note": "Its record lists doubts.", "r²SCAN": -0.94, "PBEsol": -1.04, "RPBE": -0.85}, {"member": "C", "note": "Its record lists doubts.", "r²SCAN": -0.62, "PBEsol": -0.52, "RPBE": -0.4}, {"member": "N", "note": "The chain is one on which the added N atom itself travels. Trading places with the host's own N wasn't searched, and may be easier. Its record lists doubts.", "r²SCAN": -2.34, "PBEsol": -2.22, "RPBE": -1.65}, {"member": "O", "note": "Its record lists doubts.", "r²SCAN": -5.13, "PBEsol": -4.81, "RPBE": -4.34}, {"member": "F", "note": "Its record lists doubts.", "r²SCAN": -4.93, "PBEsol": -4.49, "RPBE": -4.18}, {"member": "S", "note": "Its record lists doubts.", "r²SCAN": -2.79, "PBEsol": -3.04, "RPBE": -2.12}, {"member": "Cl", "note": "Its record lists doubts.", "PBEsol": -2.14}, {"member": "Br", "note": "The mean activation energies are over only 1 of the 3 cells. Its record lists doubts.", "r²SCAN": -1.3, "PBEsol": -1.46, "RPBE": -0.57}]}, {"quantity": "the activation energy of permeation: the highest saddle on the lowest endless chain, from the element's gas (or diamond, or α-boron), in eV", "methods_and_checks": ["Plane-wave PAW DFT in VASP 6.6.1, as means over periodic cells of 100 to 120 atoms that learned potentials quenched. The learned potential PET-MAD-S 1.6 mapped the guest's sites and hops. r²SCAN chose among them, and relaxed the lowest site and the highest saddle. PBEsol and RPBE are single points on those structures, scaled to their own volumes of the host, and may themselves prefer others. No value includes vibrations, and the search can miss a lower site or chain. Between the cells of one glass, the activation energy of diffusion has a standard deviation of about 15%. The solution energy's is 0.06 eV for H in alloys and 0.2 eV in nitrides and carbides (of a typical 0.4 eV), 0.2 to 0.3 eV for N, O and F (about 10%), 0.3 to 0.4 eV for B, C and Cl (35 to 50%), and 0.2, 0.45 and 0.7 eV for He, S and Ar (about 20%). Br's is 0.7 eV, as large as its typical value. A smaller difference between two hosts may be chance. This sort of case hasn't been checked against measurements. For H in metallic glasses, the same calculation mostly gave barriers that were too high, by 30 to 80%, and too low a D."], "members": [{"member": "H", "note": "Its record lists doubts.", "r²SCAN": 1.21, "PBEsol": 0.98, "RPBE": 1.29}, {"member": "He", "note": "Its record lists doubts.", "r²SCAN": 2.57, "PBEsol": 2.41, "RPBE": 2.69}, {"member": "B", "note": "Its record lists doubts.", "r²SCAN": 2.22, "PBEsol": 1.89, "RPBE": 2.02}, {"member": "C", "note": "Its record lists doubts.", "r²SCAN": 2.92, "PBEsol": 2.9, "RPBE": 2.94}, {"member": "N", "note": "The chain is one on which the added N atom itself travels. Trading places with the host's own N wasn't searched, and may be easier. Its record lists doubts.", "PBEsol": 0.88, "RPBE": 1.41}, {"member": "O", "note": "Its record lists doubts.", "r²SCAN": -1.94, "PBEsol": -2.02, "RPBE": -1.42}, {"member": "F", "note": "Its record lists doubts.", "r²SCAN": -2.05, "PBEsol": -1.83, "RPBE": -1.5}, {"member": "S", "note": "Its record lists doubts.", "r²SCAN": 1.04, "PBEsol": 0.7, "RPBE": 1.38}, {"member": "Cl", "note": "Its record lists doubts.", "r²SCAN": 2.05, "PBEsol": 1.73, "RPBE": 2.25}, {"member": "Br", "note": "The mean activation energies are over only 1 of the 3 cells. Its record lists doubts.", "r²SCAN": 3.85, "PBEsol": 3.22, "RPBE": 4.1}]}, {"quantity": "the activation energy of diffusion: the highest saddle on the lowest endless chain, over the lowest site, in eV", "methods_and_checks": ["Plane-wave PAW DFT in VASP 6.6.1, as means over periodic cells of 100 to 120 atoms that learned potentials quenched. The learned potential PET-MAD-S 1.6 mapped the guest's sites and hops. r²SCAN chose among them, and relaxed the lowest site and the highest saddle. PBEsol and RPBE are single points on those structures, scaled to their own volumes of the host, and may themselves prefer others. No value includes vibrations, and the search can miss a lower site or chain. Between the cells of one glass, the activation energy of diffusion has a standard deviation of about 15%. The solution energy's is 0.06 eV for H in alloys and 0.2 eV in nitrides and carbides (of a typical 0.4 eV), 0.2 to 0.3 eV for N, O and F (about 10%), 0.3 to 0.4 eV for B, C and Cl (35 to 50%), and 0.2, 0.45 and 0.7 eV for He, S and Ar (about 20%). Br's is 0.7 eV, as large as its typical value. A smaller difference between two hosts may be chance. This sort of case hasn't been checked against measurements. For H in metallic glasses, the same calculation mostly gave barriers that were too high, by 30 to 80%, and too low a D."], "members": [{"member": "H", "note": "Its record lists doubts.", "r²SCAN": 1.86, "PBEsol": 1.63, "RPBE": 1.69}, {"member": "He", "note": "Its record lists doubts.", "r²SCAN": 2.1, "PBEsol": 2.03, "RPBE": 2.11}, {"member": "B", "note": "Its record lists doubts.", "r²SCAN": 3.16, "PBEsol": 2.94, "RPBE": 2.88}, {"member": "C", "note": "Its record lists doubts.", "r²SCAN": 3.55, "PBEsol": 3.42, "RPBE": 3.33}, {"member": "N", "note": "The chain is one on which the added N atom itself travels. Trading places with the host's own N wasn't searched, and may be easier. Its record lists doubts.", "r²SCAN": 3.35, "PBEsol": 3.1, "RPBE": 3.07}, {"member": "O", "note": "Its record lists doubts.", "r²SCAN": 3.18, "PBEsol": 2.79, "RPBE": 2.92}, {"member": "F", "note": "Its record lists doubts.", "r²SCAN": 2.89, "PBEsol": 2.65, "RPBE": 2.68}, {"member": "S", "note": "Its record lists doubts.", "r²SCAN": 3.83, "PBEsol": 3.73, "RPBE": 3.5}, {"member": "Cl", "note": "Its record lists doubts.", "r²SCAN": 4.09, "PBEsol": 3.87, "RPBE": 3.58}, {"member": "Br", "note": "The mean activation energies are over only 1 of the 3 cells. Its record lists doubts.", "r²SCAN": 4.88, "PBEsol": 4.47, "RPBE": 4.4}], "agreement": {"margin": 0.05, "all methods": {"on_each_member's_sign": {"agree": 10, "disagree": 0}, "on_each_pair's_order": {"agree": 44, "disagree": 0, "too_close_to_tell": 1}}, "PBEsol against r²SCAN": {"on_each_member's_sign": {"agree": 10, "disagree": 0}, "on_each_pair's_order": {"agree": 44, "disagree": 0, "too_close_to_tell": 1}, "mean_difference": -0.226, "mean_absolute_difference_as_percent_of_the_mean_size": 6.9, "mean_absolute_difference_in_changes_between_members_as_percent_of_their_mean_size": 12.2}, "RPBE against r²SCAN": {"on_each_member's_sign": {"agree": 10, "disagree": 0}, "on_each_pair's_order": {"agree": 44, "disagree": 0, "too_close_to_tell": 1}, "mean_difference": -0.273, "mean_absolute_difference_as_percent_of_the_mean_size": 8.4, "mean_absolute_difference_in_changes_between_members_as_percent_of_their_mean_size": 16.2}}}]}